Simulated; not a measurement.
{"formula": "Co4MnSe8", "space_group": "F-43m", "property": "orbital make-up of the electronic states", "method": {"name": "r²SCAN, with Löwdin's projections of the states", "program": "our DFT code", "known_error": "In our tests on 61 crystals, our DFT code and VASP agreed within 0.05 eV on a centre and 1 point on a share nine times in ten, but another choice of orbitals often changes a share by 10 to 60% of itself, and typically moves a centre by 0.1 eV, or by 0.3 for an early metal's d and 0.7 for a metal's p."}, "notes": ["Our DFT code projects the states on free atoms' orbitals, made orthogonal by Löwdin's method, and our own script averages over energy, so counts and shares are approximate.", "A shell's centre is the mean energy of the middle 80% of its filled states, over all its element's atoms, and its marks are the means around their 10% and 90% points. Its count includes its share of the bonds, so a formally empty shell has one too.", "Energies are from the Fermi level, and states are counted down to −12 eV, or −17 for Se 4p. A shell may have gaps between its marks, so its centre is a mean and needn't be a level. Weight in a distant band can pull a mark far out, and the centre too.", "Densities of states are of both spins, and are converged to about 5%, except beside narrow peaks and in dips. Those at the Fermi level are averaged over about 0.1 eV, so beside a steep edge they take in its tail.", "The rest of the states lies in shells that aren't named, such as most elements' outer s, or in no orbital, as between the atoms. Most metals' empty p shells aren't projected on, so their neighbours' counts and shares take in part of that weight.", "These states are calculated without spin–orbit coupling, which would split Se 4p.", "The remaining notes are on the crystal's structure and ground state.", "Without a U, r²SCAN can turn an insulating sulfide or selenide with moments into a metal, as r²SCAN did GaV₄S₈ in our tests, though most such metals had no gap in HSE06 either.", "r²SCAN can give a metal moments that are too large, or that the real one lacks, and can choose the wrong order."], "caution": "The crystal's structure or ground state is in some doubt; see the notes after the results.", "values": {"filled_shells": {"Co 3d": {"electrons_per_atom": 7.7, "centre_eV": -1.61, "lower_mark_eV": -3.7, "upper_mark_eV": -0.6}, "Mn 3d": {"electrons_per_atom": 5.4, "centre_eV": -3.09, "lower_mark_eV": -4.7, "upper_mark_eV": -1.2}, "Se 4p": {"electrons_per_atom": 4.4, "centre_eV": -3.43, "lower_mark_eV": -5.6, "upper_mark_eV": -0.9}}, "states_at_the_fermi_level_per_eV_per_atom": 0.17, "mean_states_per_eV_per_atom_in_ranges_from_the_fermi_level": {"−1.5 to 0 eV": 1.3, "−0.3 to 0 eV": 0.21, "0 to 0.3 eV": 0.32, "0 to 1.5 eV": 0.39}, "shares_at_the_fermi_level_percent": {"Se 4p": 55, "Co 3d": 36, "Mn 3d": 5, "the rest": 3}, "states_at_the_fermi_level_per_eV_per_atom_of_its_element": {"Co 3d": 0.2, "Mn 3d": 0.12, "Se 4p": 0.15}}, "structure": {"cell": {"a": 10.031}, "sites": [["Co", "16e", 0.3785, 0.3785, 0.3785], ["Mn", "4a", 0, 0, 0], ["Se", "16e", 0.138, 0.138, 0.138], ["Se", "16e", 0.6117, 0.6117, 0.6117]], "relaxed_in": "r²SCAN", "starting_structure": "a calculated one from the Alexandria database"}, "ground_state": {"method": "r²SCAN", "program": "our DFT code", "energy_above_hull_meV_per_atom": 42, "magnetic_order": "ferromagnetic"}, "notes_on_the_results": {"notes": ["Within 1.5 eV of the Fermi level the density of states, per eV and atom and averaged over about 0.1 eV, is highest (2.64) at −1.00 eV. It stays above half of that from −1.28 to −0.58 eV. Within 1.5 eV of the Fermi level it is lowest (0.046) at +0.75 eV.", "The remaining notes are on the crystal's structure and ground state.", "The Mn ions lie on a symmetry axis and, by a rough count from the net moment, may have their d level partly filled. Uniform strains that split it led to no clearly lower state, but no run started from a Jahn–Teller distortion that alternates from ion to ion. So r²SCAN could have missed a gap that needs such a distortion, or an order of the orbitals or charges."]}, "run_times": {"this_property": ["Our DFT code, r²SCAN single point with density of states (13 atoms, 6×6×6 k-mesh, 12×12×12 k-mesh for the density of states, spin-polarised): 72 s on 16 vCPUs (AMD EPYC)."]}}